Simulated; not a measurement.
{"formula": "NH4TcO4", "space_group": "I4_1/a", "property": "relaxed structure and formation energy", "method": {"name": "r²SCAN+rVV10", "program": "dft", "known_error": "On molecular and organic crystals with hydrogen in our tests, none with a Hubbard U, it put 14 formation energies 0.1 eV per atom below their measured enthalpies, and made volumes 5% too small, on average. Its competing phases and elements may have used any of our builds. Put on one zero, their energies agreed within 0.13 meV per atom in nine of ten, but about one magnetic run in fifty ended in another state."}, "notes": ["DFT took every step of the relaxation. No distortion of lower symmetry was looked for, except any that an order of spins or orbitals brings, so the crystal may be unstable against one.", "The hull is built from a list of measured and predicted phases of these elements, in the same method. Most of those were relaxed by a learned potential and then loosely by DFT, which in a few left the potential's cell as it was.", "In our tests the cohesive energies of 22 transition metals missed by 0.4 eV per atom on average, and a compound carries its elements' errors in proportion.", "The density takes Tc's mass number as 98.", "The formation energy leaves out zero-point energy, which matters with so much hydrogen, and in our tests those of compounds rich in N–H bonds lay 0.06 to 0.19 eV per atom below their measured enthalpies.", "The cohesive energy is relative to free atoms, and not to free molecules.", "Technetium has no stable isotope, so this crystal is radioactive.", "In a crystal of molecules, the gap in r²SCAN+rVV10 was typically 35 to 45% narrower than by G₀W₀ in our tests."], "caution": "Some of these results are doubtful; see the notes after them.", "values": {"formation_energy_eV_per_atom": -1.064, "energy_above_hull_meV_per_atom": 97, "cohesive_energy_eV_per_atom": 4.28, "band_gap_eV": 3.79, "gap_is_direct": true, "least_direct_gap_eV": 3.79, "density_g_per_cm3": 2.85, "volume_Å3_per_atom": 10.49, "magnetic_order": "none", "dimensions_of_bonding": 0, "is_polar": false, "nearest_neighbours_Å": {"N–H": 1.03, "Tc–O": 1.72}, "neighbours": {"N": "4 H at 1.03 Å", "H": "1 N at 1.03 Å, facing 1 O at 1.91 Å (N–H···O 157°)", "Tc": "4 O at 1.72 Å [TcO₄ tetrahedron]", "O": "1 Tc at 1.72 Å"}, "lowest_mixture_of_other_formulas": [{"formula": "H2O", "space_group": "R-3", "share_of_atoms": 0.6, "formation_energy_eV_per_atom": -1.067, "structure_is_from": "the Materials Project"}, {"formula": "TcO2", "space_group": "Pbcn", "share_of_atoms": 0.3, "formation_energy_eV_per_atom": -1.719, "structure_is_by_analogy": true}, {"formula": "N2", "space_group": "P4_2/mnm", "share_of_atoms": 0.1, "formation_energy_eV_per_atom": -0.047, "structure_is_from": "the Materials Project"}], "energy_above_that_mixture_meV_per_atom": 97}, "measured": ["The calculation began from the structure of COD 2106091 (Faggiani et al., Acta Crystallographica B 36, 231, 1980).", "Measured: density 2.73 g/cm³.", "Measured: volume 11.05 Å³/atom (diffraction)."], "structure": {"origin_choice": 2, "cell": {"a": 5.692, "c": 12.951}, "sites": [["N", "4a", 0, 0.25, 0.125], ["H", "16f", 0.1119, 0.1532, 0.1701], ["Tc", "4b", 0, 0.25, 0.625], ["O", "16f", 0.1195, 0.0348, 0.7013]], "relaxed_in": "r²SCAN+rVV10", "before_relaxation": {"source": "a measured one from the Crystallography Open Database", "space_group": "I4_1/a", "origin_choice": 2, "cell": {"a": 5.775, "c": 13.252}, "sites": [["N", "4a", 0, 0.25, 0.125], ["H", "16f", 0.026, 0.141, 0.157], ["Tc", "4b", 0, 0.25, 0.625], ["O", "16f", 0.0991, 0.0294, 0.6985]]}}, "notes_on_the_results": {"notes": ["Its volume ends 5% smaller than in the measured structure from which it began. The calculation leaves out thermal and zero-point expansion.", "The strongest bonds, judged by their lengths, form separate NH₄ and TcO₄ groups, and the shortest contact between those is H–O at 1.91 Å. Between atoms other than H it is N–O at 2.85 Å.", "Started from a learned potential's guess instead, DFT relaxes the crystal into another form, which isn't clearly lower.", "The formation energy is relative to N₂ molecules, H₂ molecules, hcp Tc and O₂ molecules.", "Another structure of this formula, one from the Materials Project in space group I4_1/a too, lies 2 meV per atom below the crystal, which counts as a tie, and its volume is about 2% larger.", "No moments survive from a start with parallel spins.", "The band gap is direct, at Γ."]}, "run_times": {"relaxation_and_ground_state": ["r²SCAN+rVV10 single point, 2 runs (20 atoms, 4×4×4 k-mesh, spin-polarised): 11 s each on 4 vCPUs (AMD EPYC).", "r²SCAN+rVV10 relaxation, 5 runs (20 atoms): from 9 s (4×4×4 k-mesh, 6 steps) to 13 s (4×4×4 k-mesh, 9 steps) on 16 vCPUs (AMD EPYC), summing to 52 s.", "r²SCAN+rVV10 single point with band energies (20 atoms, 4×4×4 k-mesh, bands at 44 k-points): 5 s on 16 vCPUs (AMD EPYC).", "r²SCAN+rVV10 single point with band energies (20 atoms, 4×4×4 k-mesh, bands at 3 k-points): 7 s on 4 vCPUs (AMD EPYC).", "Together these used 17 vCPU-minutes."]}}